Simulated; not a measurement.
{"formula": "Cr2AsTe6", "space_group": "P-31m", "property": "band gap", "method": {"name": "HSE06, without phonons or spin–orbit coupling", "program": "dft", "known_error": "In our tests HSE06 left no gap in two magnets that are measured to have one of about 1 eV or more."}, "notes": ["The calculation keeps the crystal's symmetry, so it could miss a gap that needs orbitals or charges to order, or atoms to pair.", "The remaining notes are on the crystal's structure and ground state.", "r²SCAN+rVV10 can give a metal moments that are too large, or that the real one lacks, and can choose the wrong order."], "values": {"band_gap_eV": 0.0}, "structure": {"cell": {"a": 7.015, "c": 5.568}, "sites": [["Cr", "2c", "1/3", "2/3", 0], ["As", "1a", 0, 0, 0], ["Te", "6k", 0.3522, 0, 0.2651]], "relaxed_in": "r²SCAN+rVV10", "starting_structure": "a calculated one from the Alexandria database"}, "ground_state": {"method": "r²SCAN+rVV10", "program": "dft", "energy_above_hull_meV_per_atom": 32, "band_gap_eV": 0.0, "band_gap_with_spin_orbit_eV": 0.0, "magnetic_order": "antiferromagnetic"}, "run_times": {"this_property": ["HSE06 single point with band energies, 2 runs (18 atoms, 48 k-points, bands at 8 k-points, spin-polarised): 1.7 to 1.8 min each on 32 vCPUs (AMD EPYC).", "PBEsol+U single point, 6 runs (18 atoms, 2×2×2 k-mesh, spin-polarised): 13 to 20 s each on 4 vCPUs (AMD EPYC), summing to 1.8 min.", "PBEsol+U search for the lowest filling of the orbitals (18 atoms, 2×2×2 k-mesh, spin-polarised, light settings): 16 s on 4 vCPUs (AMD EPYC).", "Together these used 2.0 vCPU-hours."]}}